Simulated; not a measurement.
{"formula": "SrCuAs", "space_group": "P6_3/mmc", "property": "doping limits", "method": {"name": "r²SCAN supercells of the charged native defects, at one k-point, corrected for their size, and set against HSE06's band edges", "program": "VASP 6.6.1, with our DFT code for the band edges and the permittivity, and pydefect 0.10.1 for the correction", "known_error": "Where two crystals' limits differed by 0.75 eV or more, the one with the lower value had reached the higher measured carrier density in 26 of 26 p-type pairs, mostly against three oxides, and 36 of 47 n-type ones, and in wide gaps the limits can be too hopeful by 0.7 eV or more."}, "notes": ["The limits are from vacancies of Sr, Cu and As; interstitial Sr, Cu and As; the antisites As on Sr, As on Cu, Sr on As, Sr on Cu, Cu on As and Cu on Sr. Net charges are in brackets, with any spin. With its electrons paired, each is taken at its usual charges, or, if it has none, at growing charges of both signs, up to one that is too great for it, and beyond 4 only as far as its ions' full charges lead. Unpaired electrons are tried where one of those states has a level for them. A listed state needn't be the defect's stable one anywhere in the gap, and at a high charge may include carriers that the host traps beside it. The supercell has 48 atoms, and its images lie 11.2 Å apart. There, at one mean-value k-point, away from Γ, VASP relaxed 73 defect structures with PBEsol, and then, with r²SCAN, each defect's best at each charge that it held. A relaxation stops, often at its first step in the second functional, once it is predicted to gain under 4 meV more in the first or 8 meV in the second, and that gain is counted. One that runs out of steps may have up to 50 meV left. The size correction (after Kumagai and Oba) uses a static permittivity of 16.5 to 19.2 by axis.", "A limit is the Fermi level at which the first of these native defects costs nothing, and says nothing of whether a dopant dissolves or is shallow."], "caution": "Some of these results are doubtful; see the notes after them.", "structure": {"cell": {"a": 4.248, "c": 8.566}, "sites": [["Sr", "2a", 0, 0, 0], ["Cu", "2c", "1/3", "2/3", 0.25], ["As", "2d", "1/3", "2/3", 0.75]], "relaxed_in": "r²SCAN", "starting_structure": "a calculated one from the Materials Project"}, "values": {"host_band_gap_eV": 0.54, "p_type_limit_above_valence_band_eV": -2.26, "n_type_limit_below_conduction_band_eV": 0.32, "growth_for_these_limits": "the best for each doping", "are_only_lower_bounds": true}, "ground_state": {"method": "r²SCAN", "program": "our DFT code", "energy_above_hull_meV_per_atom": 0, "magnetic_order": "none"}, "notes_on_the_results": {"notes": ["Aligned by the mean electrostatic potential, HSE06's valence-band top lies 0.31 eV below r²SCAN's, and its conduction-band bottom 0.13 eV above r²SCAN's, whose gap is 0.10 eV with the supercell's settings. The chemical potentials are bounded by the crystal's competing phases, calculated in our DFT code with r²SCAN at 0 K. Any lower form of its own formula is ignored.", "p-type limit: −2.26 eV, counted from the valence-band top into the gap, and so inside the band. Only with the Fermi level there would Cu on As (2+) cost nothing. This is in the growth that favours p-type doping most, with chemical potentials, counted from the elements at 0 K, of −2.50 eV for Sr, −0.19 eV for Cu and −0.14 eV for As, in equilibrium with solid Sr₃As₄ from the Materials Project and solid SrAs₃ from the Materials Project.", "In that growth, with the Fermi level at the valence-band top, the formation energies, in the order in which the donors would pin it, are 4.53 eV for Cu on As (2+), 4.60 eV for the As vacancy (2+, spin 1/2), 2.50 eV for interstitial Cu (+), 8.93 eV for Sr on As (3+), 6.55 eV for interstitial Sr (2+), 3.62 eV for Cu on As (+, spin 1/2), 3.85 eV for the As vacancy (+), 3.91 eV for Sr on Cu (+), 4.14 eV for interstitial As (+), 8.76 eV for Sr on As (2+, spin 1/2), 6.80 eV for interstitial Sr (+, spin 1/2) and 9.16 eV for Sr on As (+). Where a defect costs more at a greater charge, by these energies it never takes that charge with the Fermi level in the gap. Cu on As (2+) has 3 Cu at 2.51 to 2.54 Å and 6 Sr at 3.29 to 3.33 Å, where As had 3 Cu at 2.45 Å and 6 Sr at 3.26 Å.", "n-type limit: 0.32 eV, counted from the conduction-band bottom into the gap. With the Fermi level there, the Cu vacancy (−) costs nothing. This is in the growth that favours n-type doping most, with chemical potentials, counted from the elements at 0 K, of −1.07 eV for Sr, 0.00 eV for Cu and −1.76 eV for As, in equilibrium with elemental Cu and solid Sr₃As₂ (structure by analogy).", "In that growth, with the Fermi level at the conduction-band bottom, the formation energies, in the order in which the acceptors would pin it, are −0.32 eV for the Cu vacancy (−), 1.38 eV for the Sr vacancy (2−), 3.18 eV for As on Sr (3−), 2.16 eV for Cu on As (2−), 3.46 eV for interstitial As (3−), 3.13 eV for interstitial As (2−, spin 1/2), 1.72 eV for Cu on As (−, spin 1/2), 2.17 eV for Cu on Sr (−) and 2.92 eV for interstitial As (−). Where a defect costs more at a greater charge, by these energies it never takes that charge with the Fermi level in the gap. Around the Cu vacancy (−), its 3 nearest As (at first 2.45 Å away) move about 0.05 Å outwards.", "The As vacancy (3+), interstitial As (3+), interstitial As (2+), As on Sr (+), As on Cu (4+), As on Cu (2+), As on Cu (3+), As on Cu (+), Sr on As (5+), Sr on As (4+), Cu on As (4+), Cu on As (3+) and As on Sr (−) are left out, since each doesn't hold that charge here, and takes electrons from the valence band or from distant atoms. The As vacancy (3−), the As vacancy (−), the As vacancy (2−), As on Sr (5−), As on Sr (4−), Sr on As (−), Cu on As (4−) and Cu on As (3−) are left out, since each doesn't hold that charge here, and gives electrons to the conduction band or to distant atoms. Whether a defect holds a charge was tested only in PBEsol or r²SCAN, so a state that is left out might be held with the Fermi level between r²SCAN's band edge and HSE06's. The p-type limit lies beyond r²SCAN's own band edge, so such a state could pin the Fermi level sooner. A hole or an electron in a wide orbital that is made of a band's own states is taken to move with that band's edge from r²SCAN to HSE06. The formation energies above include that change, which is 0.31 eV for the As vacancy (2+, spin 1/2), 0.62 eV for interstitial As (+), 0.13 eV for interstitial Sr (+, spin 1/2), 0.25 eV for Sr on As (+), 0.62 eV for Cu on As (2+), 0.25 eV for interstitial As (3−), 0.13 eV for interstitial As (2−, spin 1/2) and 0.25 eV for Cu on As (2−). Far inside a band, a charge state that wasn't calculated can form first. So may one that the defect doesn't hold at the band's edge. Such a limit can therefore be too hopeful, by up to about 1 eV.", "A separate study of interstitial Cu found a state at a charge of +2 that isn't counted here. In the same growth it would put the p-type limit at −1.65 eV, so the one that is given may be too hopeful.", "The remaining notes are on the crystal's structure and ground state.", "In r²SCAN, a gap as narrow as this crystal's is often half the real one, or less."]}, "run_times": {"this_property": ["Our DFT code, r²SCAN single point (6 atoms, 81 k-points): 6 s on 4 vCPUs (AMD EPYC).", "Our DFT code, HSE06 single point with band energies, 2 runs (6 atoms, 196 k-points): 44 s (bands at 3 k-points) and 57 s (bands at 1 k-point) on 16 vCPUs (AMD EPYC).", "Our DFT code, r²SCAN single point with band energies (6 atoms, 196 k-points, bands at 4 k-points): 8 s on 4 vCPUs (AMD EPYC).", "Our DFT code, r²SCAN DFPT Γ-point phonons, permittivity and Born charges with their ground state (6 atoms, 405 k-points, further k-points of its own for the field's response): 66 s on 16 vCPUs (AMD EPYC).", "pydefect, finite-size charge corrections, 94 runs: 2 to 4 s each on 4 vCPUs, summing to 3.3 min.", "Its runs, timed or not, include those on the perfect crystal, and any on an element, but not those behind its hull of competing phases."]}}